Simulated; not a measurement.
{"fragment": "CH3C(CH3)CH3", "formula": "C4H9", "face": "ε-TaN(10-11)", "about": "Part of a network of reactions for the thermal atomic layer deposition of TaN on itself. The slab was cut from the crystal at rev-vdW-DF2's lattice (a = 5.210, c = 2.913 Å), and is 9.2 Å thick, with its lowest 58% of atoms held and N outermost. In rev-vdW-DF2 it had the lowest surface energy of 12 endings with the film's own formula, of 4 low-index faces that aren't polar, each in its smallest cell. In rev-vdW-DF2's tests of this slab with Cl, CO and an adatom, a finer k-mesh than the energies' moved an energy of adsorption by up to 0.02 eV (0.7%), a wider cell (where the site was the same) by 0.006 eV (0.3%), and more held layers by 0.03 eV (1.1%), where the percentages are of those energies' mean size. Vibrations are taken on a rigid slab, so by the reduced mass the stretch of a bond to one of its N, other than H's, can be a quarter or more too low. The film is taken to be this form of the crystal, though it may grow in another, or be amorphous.", "method": "Plane-wave PAW DFT. rev-vdW-DF2 made the structures and vibrations, from starts that learned potentials proposed, and r²SCAN+rVV10, optB88-vdW and RPBE are single points on those structures. optB88-vdW is close kin to rev-vdW-DF2, so their agreement shows little, and RPBE has no dispersion, so it binds large fragments too weakly. A star marks what is adsorbed. Each fragment is alone in its cell on a clean face, where a film that grows is crowded and rough. Energies are electronic, with no zero-point energy unless they say so. The slab is Ta48N48, with its lowest 56 atoms held, in a cell of 1.12 nm² by 25 Å, with a dipole correction. Its k-mesh is 2×2 shifted for structures and 3×3 shifted for energies, which are extrapolated from a Gaussian smearing of 0.2 eV. Each energy had a search for lower electronic states. rev-vdW-DF2's also tested for a magnet, and the other methods have spin only where it found one. Free molecules and solids were relaxed in rev-vdW-DF2 too, in cells and meshes of their own, and each method has one cutoff for them and the slab. Atoms count as bonded within 1.22 times the sum of their covalent radii plus 0.1 Å, and hollows of different stacking aren't told apart. Wavenumbers are with the slab held still, so by the reduced mass the stretch of a bond to one of its atoms is too low, by up to about half where that atom is much the lighter.", "search": "The learned potential PET-MAD relaxed 112 starts, which were made by docking it at random sites. It then tried 64 changes to the lowest. Another learned potential relaxed 144 more starts. DFT relaxed 5 of the proposed structures.", "known_errors": ["Against 9 binding energies of H, O and small molecules on Ru, Rh and Ir, derived from measurements, the mean absolute error was 0.33 eV (29% of the mean size) in rev-vdW-DF2, 0.49 (43%) in r²SCAN+rVV10, 0.33 (29%) in optB88-vdW and 0.29 (25%) in RPBE. In rev-vdW-DF2, all of them were too strong. RPBE's error is mostly that of NH₃ and two alkanes, which it binds too weakly or not at all. In rev-vdW-DF2, 7 differences between them of over 0.2 eV (0.61 on average) were 25% off, and 100% had the right sign. So rev-vdW-DF2 missed our pass mark (0.2 eV and 25%, with differences under 50% off and 85% right in sign). Trends between faces are barely tested. No measured case had a halogen, a precursor or a large ligand, or was on Mo or a compound.", "A random 75 early fragments were searched again, about three times as hard and from another seed. In rev-vdW-DF2 that found a state over 0.1 eV lower (3% of a mean formation energy) in 6 of them, by at most 0.8 eV. The larger ones among them had had about 50 to 65 starts on PET-MAD, where later ones have 112."], "first_starts_that_became_something_else_on_PET-MAD": {"CH3C(CH2)CH3* + H*": 9}, "formation_energy_eV": {"reaction": "4 CH4(g) → CH3C(CH3)CH3* + 3.5 H2(g)", "rev-vdW-DF2": 1.62, "r²SCAN+rVV10": 1.72, "optB88-vdW": 1.55, "RPBE": 3.2, "range": "1.65 eV, 82% of their mean size (0.17 eV without RPBE)", "signs": "agree"}, "in_rev-vdW-DF2": {"bonded": "C to 1 Ta (×2); H to 1 Ta", "bonds_to_the_slab_Å": {"C5–Ta(s)": [2.33], "C6–Ta(s)": [2.48], "H7–Ta(s)": [2.04]}, "own_bonds_Å": {"C1–C5": 1.53, "C5–C6": 1.53, "C6–H7": 1.16, "C5–C10": 1.53}, "bader_charge_e": -0.46, "bader_charges_e": {"C1": 0.02, "C5": -0.31, "C6": -0.11, "C10": 0.0}, "work_function_eV": {"clean": 4.28, "with_it": 3.86}, "d_band_centre_of_the_bonded_atoms_when_clean_eV": 0.78, "largest_move_of_a_slab_atom_Å": 0.15, "wavenumbers_cm-1": "72 77 99 199 214 267 280 300 341 384 410 465 753 909 925 944 973 1001 1103 1142 1168 1328 1345 1355 1388 1405 1435 1444 1451 1564 2333 2853 2879 2893 2944 2950 2969 3011 3023", "poses_and_their_eV_above_it_on_the_structures_mesh": [["C to 1 Ta (×2); H to 1 Ta", 0.0], ["C to 1 Ta (×2); H to 1 Ta", 0.04], ["C to 1 Ta", 0.1], ["C to 1 Ta", 0.13]], "structure_Å": "C1 0.00 0.00 2.19; H2 -0.12 -0.11 3.29; H3 0.50 -0.91 1.82; H4 0.66 0.86 2.01; C5 -1.38 0.18 1.54; C6 -2.04 1.48 2.00; H7 -2.08 2.39 1.28; H8 -3.10 1.35 2.27; H9 -1.49 1.95 2.83; C10 -2.25 -1.01 1.94; H11 -2.34 -1.07 3.04; H12 -1.82 -1.97 1.61; H13 -3.29 -0.93 1.56; Ta(s) -1.56 1.41 -0.43"}, "run_times": ["a search for a fragment's poses with the learned potential PET-MAD (109 atoms): 381 s on 16 vCPUs (AMD EPYC).", "relaxations with a learned potential, and not DFT (109 atoms): 23 s on one shared H100.", "rev-vdW-DF2 relaxation of a slab, 6 runs (96 to 109 atoms): 72 to 637 s each on 16 vCPUs (AMD EPYC, Intel Xeon).", "rev-vdW-DF2 single point on a slab, with a search for lower electronic states, 3 runs (96 to 109 atoms): 51 to 1,028 s each on 16 vCPUs (AMD EPYC, Intel Xeon).", "r²SCAN+rVV10 single point on a slab, with a search for lower electronic states, 2 runs (96 to 109 atoms): 354 to 514 s each on 16 vCPUs (AMD EPYC, Intel Xeon).", "optB88-vdW single point on a slab, with a search for lower electronic states, 2 runs (96 to 109 atoms): 78 to 328 s each on 16 vCPUs (AMD EPYC, Intel Xeon).", "RPBE single point on a slab, with a search for lower electronic states, 2 runs (96 to 109 atoms): 112 to 153 s each on 16 vCPUs (AMD EPYC, Intel Xeon).", "rev-vdW-DF2 force constants of an adsorbate by finite differences in the DFT code, 3 runs (109 atoms): 557 to 717 s each on 16 vCPUs (AMD EPYC)."]}